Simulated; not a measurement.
{"formula": "Hf5Te4", "space_group": "I4/m", "property": "lattice thermal conductivity", "of": {"temperature_K": 300}, "method": {"name": "the phonons' Boltzmann equation with three-phonon, four-phonon and isotope scattering but none by electrons, and wave-like tunnelling between branches, on forces from r²SCAN", "program": "The DFT code, phono3py 4.13 and FourPhonon 1.3, with our own scripts for the force constants", "known_error": "In our test on six metals, against the lattice's part in published calculations that have the electrons' scattering, three came within 15% and three were about 2 to 4 times too high, and four carbides and nitrides that we checked for their high values were 4 to 9 times too high."}, "notes": ["The conductivity is a mean over directions, for the perfect lattice as it is at 0 K, whether or not that survives to this temperature.", "The force constants were fitted to the forces in 132 randomly displaced supercells, without the long-range forces of Born charges, which need a gap.", "In r²SCAN the crystal has no gap, or one of under 0.1 eV. Heat that electrons carry, which is most of a good metal's, is left out, and so is their scattering of phonons. In our test, InAs, InSb and black phosphorus, whose calculated gaps are under 0.1 eV, came within 13% of their measured conductivities. Cu, TiC and θ-TaN came within 15% of the lattice's part in published calculations that have that scattering, but W was 4 times as high. Al was about 2 to 3.5 times as high as published even without it. TiN, HfN, TaC and NbC, which were checked for their high values, were 4 to 9 times as high as published lattice parts.", "The strongest bonds set the cubic forces' share, which says little of a loosely held atom.", "The carriers' medians are weighted by the heat that each mode carries, and that of the free path needn't be the product of the other two. These medians follow whichever modes still carry the heat, so more scattering can raise them.", "Branches are counted from the lowest at each wavevector.", "The phonons' mesh has 850 wavevectors, and a listed mode's share of the heat is that of all its equivalent wavevectors together. The modes nearest Γ also stand for the longer waves that the mesh misses, so their shares, and those of the lowest frequencies, depend on the mesh.", "Tunnelling between branches is in the conductivity, and is left out of the shares of the heat and of the medians.", "The grains' walls are taken to scatter every phonon. The values by axis within one grain have the bulk crystal's tunnelling.", "An element's sites are numbered in the order in which the structure lists them.", "The heat capacity and the diffusivity too are the vibrations' alone.", "The supercells' electrons are smeared by 0.2 eV, which weakens any anomaly that comes from the Fermi surface.", "Wavevectors q are in the reciprocal axes of the conventional cell.", "The values leave out spin–orbit coupling."], "caution": "Some of these results are doubtful; see the notes after them.", "structure": {"cell": {"a": 10.708, "c": 3.802}, "sites": [["Hf", "2a", 0, 0, 0], ["Hf", "8h", 0.3106, 0.3691, 0], ["Te", "8h", 0.0524, 0.2836, 0]], "relaxed_in": "r²SCAN", "starting_structure": "a calculated one from the Materials Project"}, "values": {"conductivity_W_per_m_K": 3.5, "conductivity_by_axis_W_per_m_K": {"a": 3.0, "b": 3.0, "c": 4.7}, "isotopically_pure_conductivity_W_per_m_K": 3.6, "conductivity_in_100_nm_grains_W_per_m_K": 2.4, "conductivity_by_axis_within_one_100_nm_grain_W_per_m_K": {"a": 1.9, "b": 1.9, "c": 3.4}, "frequency_below_which_heat_is_carried_in_100_nm_grains_cm-1": {"50%": 51, "90%": 118}, "percent_of_heat_by_the_lowest_three_branches_in_100_nm_grains": 62, "lattice_thermal_diffusivity_mm2_per_s": 2.1, "isochoric_heat_capacity_MJ_per_m3_K": 1.66, "heat_carriers": {"median_free_path_nm": 32, "median_speed_km_per_s": 1.7, "median_lifetime_ps": 17, "percent_of_heat_capacity_that_carries_half_the_heat": 1.7}, "frequency_below_which_heat_is_carried_cm-1": {"50%": 40, "90%": 106}, "percent_of_heat_by_frequency_cm-1": {"0 to 20": 16, "20 to 40": 33, "40 to 60": 22, "60 to 80": 10, "80 to 100": 7, "100 to 120": 5, "120 to 140": 3, "over 140": 4}, "percent_of_heat_by_branch": {"1": 24, "2": 24, "3": 25, "4": 4, "5": 3, "6": 2, "7 to 27": 18}, "modes_that_carry_the_most_heat": [{"branch": 3, "at": "q = (1/5, 0, 0)", "equivalent_wavevectors": 4, "frequency_cm-1": 21, "speed_km_per_s": 3.2, "lifetime_ps": 85, "percent_of_heat": 4.6}, {"branch": 3, "at": "q = (1/5, 0, 1/17)", "equivalent_wavevectors": 8, "frequency_cm-1": 29, "speed_km_per_s": 3.3, "lifetime_ps": 39, "percent_of_heat": 3.6}, {"branch": 1, "at": "q = (1/5, 0, 1/17)", "equivalent_wavevectors": 8, "frequency_cm-1": 13, "speed_km_per_s": 1.6, "lifetime_ps": 110, "percent_of_heat": 2.4}, {"branch": 3, "at": "q = (0, 0, 1/17)", "equivalent_wavevectors": 2, "frequency_cm-1": 16, "speed_km_per_s": 3.1, "lifetime_ps": 110, "percent_of_heat": 2.1}, {"branch": 2, "at": "q = (1/5, 0, 1/17)", "equivalent_wavevectors": 8, "frequency_cm-1": 17, "speed_km_per_s": 2.2, "lifetime_ps": 53, "percent_of_heat": 2.0}, {"branch": 3, "at": "q = (1/5, 1/5, 1/17)", "equivalent_wavevectors": 8, "frequency_cm-1": 36, "speed_km_per_s": 3.1, "lifetime_ps": 27, "percent_of_heat": 1.9}, {"branch": 2, "at": "q = (1/5, 0, 0)", "equivalent_wavevectors": 4, "frequency_cm-1": 14, "speed_km_per_s": 2.2, "lifetime_ps": 74, "percent_of_heat": 1.8}, {"branch": 3, "at": "q = (1/5, 1/5, 0)", "equivalent_wavevectors": 4, "frequency_cm-1": 31, "speed_km_per_s": 3.3, "lifetime_ps": 34, "percent_of_heat": 1.5}], "heat_capacity_weighted_anharmonic_linewidth_percent_of_frequency": 0.84, "cubic_forces_at_classical_thermal_displacements_percent_of_harmonic": 16, "four_phonon_percent_of_heat_carrying_phonons_scattering": 3, "tunnelling_percent_of_conductivity": 3}, "ground_state": {"method": "r²SCAN", "program": "dft", "energy_above_hull_meV_per_atom": 27, "magnetic_order": "none"}, "notes_on_the_results": {"notes": ["Its phonons live so long that scattering by electrons, which is left out, may well dominate. So the conductivity may be several times too high, and fall too fast with temperature.", "The conductivity would be 4% higher without four-phonon scattering, and 1% lower in the relaxation-time approximation.", "Our own correction for the longest sound waves, which phono3py's mesh samples poorly, gives 10% of the conductivity.", "Tunnelling isn't calculated again for the mean values without four-phonon scattering, with one isotope of each element and in grains, but is held at 0.09 W/(m K).", "By the fitted force constants, the lowest optical mode at Γ is 64 cm⁻¹, moving the atoms mostly perpendicular to c, with 57% of its kinetic energy on Te and 43% on Hf (43% on Hf2); and the lowest mode of the waves that double the cell, at q = (1/2, 1/2, 0), is 30 cm⁻¹, moving the atoms mostly perpendicular to c, with 65% of its kinetic energy on Hf (49% on Hf2 and 16% on Hf1) and 35% on Te. Under 40 cm⁻¹ the fit can be off by tens of cm⁻¹, and can hide a weak instability.", "A separate calculation of its harmonic spectrum, by frozen waves, found no imaginary mode at its own wavevectors."]}, "run_times": {"this_property": ["Drawing of randomly displaced supercells: 1 s on 4 vCPUs (AMD EPYC).", "r²SCAN single point, 136 runs: from 22 s (27 atoms, 3×3×3 k-mesh) to 1.7 min (45 atoms, 36 k-points) on 16 vCPUs (AMD EPYC), summing to 1.9 h.", "phono3py and FourPhonon, phonon Boltzmann transport with three-phonon scattering and randomly sampled four-phonon processes, after a fit of force constants to given forces (9 atoms, 850 three-phonon q-points): 3.7 min on 16 vCPUs (AMD EPYC).", "Together these used 31 vCPU-hours."]}}